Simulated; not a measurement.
{"material": "amorphous SiO₂/largely crystalline HfO₂ with an oxide layer of 75% Li and 25% Y", "family": "dipole layers between amorphous silica and largely crystalline hafnia", "design": {"dopant": "Y", "codopant": "Li", "share": 75}, "added_cations_1e14_per_cm2": {"Li": 5.44, "Y": 1.81}, "method": "Learned potentials made this structure. NEP89 quenched the two films, and PET-MAD relaxed them, and then, with every mass set to 25 u, melted the middle of the stack at 5000 K, held it at 3200 K for 4.5 ps, cooled it to 1400 K in 9 ps and then to 100 K, and relaxed it. r²SCAN at 500 eV (PAW, Γ point, dipole correction) then relaxed it for up to 12 steps, towards 0.12 eV/Å. Atoms tagged 0 stayed where the potentials put them, and those tagged 2 moved as one body. The undoped stacks' and crystalline oxides' values were calculated beforehand in the DFT code, with the same PAW files. A threshold shift is the vacuum step of a blank, which is the same stack with a layer of HfO₂, less this stack's.", "check_against_measurements": "This method missed its check: for six elements, differences between mean shifts were 0.32 V off, where 0.25 was allowed and predicting no change gives 0.44. That supports a large change's direction, and not its size. The other quantities are unchecked. No measured shift was compared for Li. Measured with Y alone, in other stacks: −0.14 V for 0.1 nm of its oxide, and −0.22 V for 0.7 nm (Zheng et al., IEEE Transactions on Electron Devices, 2022).", "limits": "There is no silicon channel, gate metal or fixed charge, and the layer was put at the interface by hand. The potentials have no explicit long-range electrostatics. PET-MAD's energies favour large dipoles more than r²SCAN's do, so it probably exaggerates differences between layers. The slab's free faces can set its gap. The melt's height is fixed by an assumed volume for each oxide, which the added thickness mostly repeats.", "note": "This is one small glass. Its step scatters from glass to glass by 0.6 to 1.2 V, depending on the layer, so only the mean of many is a prediction. A state's shares are as the DFT code divides it among the atoms, and another division would give other shares.", "zero_of_the_shifts": "The blank only adds HfO₂ to HfO₂, which should shift nothing, yet its vacuum step lies 0.26 ± 0.05 V from that of the stack with no layer, for an unknown cause. So the zero of these shifts is unsure by about that much, and those from the blank were mostly more negative than the measured ones.", "threshold_shift_of_all_cells_V": {"mean": -0.751, "standard_error": 0.082, "cells": 127, "mean_from_the_stack_with_no_layer": -0.49}, "r2SCAN": {"vacuum_step_hafnia_less_silica_eV": -0.885, "slab_gap_eV": 4.063, "highest_filled_state_shares": {"Si": 0.0, "O": 0.94, "Hf": 0.04, "Y": 0.01, "Li": 0.01}, "lowest_empty_state_shares": {"Si": 0.0, "O": 0.43, "Hf": 0.56, "Y": 0.01, "Li": 0.0}, "threshold_shift_V": -0.363, "largest_force_left_eV_per_angstrom": 0.49, "dopants": {"Li": {"effective_coordination_number": 3.05, "oxygen_bond_angstrom": 2.001, "share_of_its_oxygens_on_Si": 0.62, "share_of_its_oxygens_on_Hf": 0.88}, "Y": {"effective_coordination_number": 5.33, "oxygen_bond_angstrom": 2.28, "share_of_its_oxygens_on_Si": 0.08, "share_of_its_oxygens_on_Hf": 1.0}}, "Si_O_Si_bridges": 41, "oxygens_on_one_Si": 14, "O_O_bonds": 0}, "structure_from_the_learned_potentials": {"cell_angstrom": [10.5, 10.5, 28.0], "elements": "Si O O O O O O Si O Si O O Si O Si Si O O O O O O O Si O Si Si Si O Si O O Si O Si O O O Si Si O O O O O O Si Si O O O O O O Si Si O O O O O Si Si O O O O Si O Si O Si Hf O O Hf O O Hf Hf Hf O O Hf O O Hf O O O O O O Hf Hf O O Hf O O O O O O O O Hf O O Hf O O Hf Hf O O Hf O O O O O O Hf O Hf O O O Hf O O O Hf Hf Hf Hf O O O O O Hf Hf O Y Li O Li Li O Li Li O Li Y O O", "tags": "11101010101011101001100101010110001111101001011000011100110100110100000121111222111222112121221211121112111222122122121122212111121221212121222211111111111111", "positions_angstrom": [[7.306, 5.784, 11.904], [3.99, 9.247, 10.017], [10.458, 6.668, 13.321], [4.388, 4.452, 6.112], [1.928, 8.051, 11.71], [7.135, 4.186, 6.045], [1.031, 2.38, 9.623], [8.097, 5.47, 6.42], [4.257, 3.559, 11.483], [2.338, 1.19, 5.856], [6.382, 1.323, 9.831], [5.652, 2.505, 7.489], [5.078, 8.046, 9.631], [8.559, 4.873, 12.204], [1.457, 6.818, 12.709], [0.326, 8.301, 8.481], [8.933, 0.917, 9.944], [5.387, 7.601, 8.09], [7.51, 8.94, 7.023], [6.227, 9.382, 13.034], [4.522, 6.909, 15.576], [2.685, 3.723, 7.824], [7.8, 0.941, 7.614], [0.871, 1.744, 11.136], [9.202, 10.196, 5.468], [7.76, 1.909, 10.498], [0.176, 9.542, 5.799], [4.967, 4.044, 12.914], [9.549, 5.746, 5.719], [3.79, 2.0, 11.138], [1.559, 5.378, 11.917], [5.148, 8.707, 5.828], [6.307, 1.23, 8.261], [0.181, 9.492, 7.413], [2.791, 8.182, 10.358], [7.506, 7.247, 12.547], [9.743, 8.722, 9.618], [3.916, 6.918, 10.211], [7.41, 4.803, 9.126], [5.132, 10.328, 6.084], [5.858, 5.337, 12.491], [1.743, 5.409, 5.884], [5.978, 4.854, 8.326], [3.778, 4.444, 13.888], [0.517, 6.892, 7.691], [3.549, 1.968, 9.525], [5.111, 6.182, 16.925], [0.481, 6.482, 6.117], [0.49, 7.967, 5.331], [2.345, 2.781, 5.399], [3.814, 0.568, 5.539], [6.394, 8.429, 10.478], [1.773, 8.366, 9.163], [2.337, 1.717, 11.844], [2.765, 4.144, 6.254], [6.256, 7.944, 6.759], [7.87, 3.386, 9.788], [9.088, 9.853, 16.804], [8.501, 5.274, 7.996], [4.772, 0.998, 11.842], [6.557, 0.323, 5.421], [7.849, 10.387, 6.352], [7.141, 8.684, 11.916], [0.432, 0.148, 11.159], [1.267, 0.123, 5.227], [10.446, 2.684, 12.045], [5.297, 0.058, 7.71], [2.272, 2.344, 8.569], [1.971, 1.234, 7.44], [5.749, 4.013, 6.935], [7.004, 6.656, 6.14], [9.53, 10.043, 10.569], [10.008, 2.235, 22.338], [1.09, 9.17, 17.808], [4.785, 7.317, 18.059], [8.273, 5.763, 18.127], [7.458, 0.116, 19.002], [3.61, 3.984, 22.765], [2.168, 7.483, 21.243], [4.759, 5.732, 22.331], [2.866, 5.542, 15.203], [5.663, 1.868, 17.29], [0.006, 0.855, 18.66], [10.007, 5.735, 22.347], [6.008, 5.733, 20.746], [6.05, 0.482, 22.712], [10.154, 3.567, 15.992], [7.967, 4.023, 19.154], [8.859, 7.486, 22.773], [6.64, 5.772, 16.973], [8.862, 0.491, 22.773], [0.582, 1.78, 15.688], [8.86, 3.983, 22.768], [4.757, 9.23, 22.337], [9.518, 2.557, 18.966], [0.758, 9.228, 20.761], [1.03, 4.597, 14.835], [5.981, 9.01, 18.623], [7.204, 5.889, 10.286], [0.802, 3.986, 22.711], [7.516, 1.144, 14.834], [2.673, 9.867, 16.005], [9.955, 6.828, 18.609], [3.286, 9.231, 20.949], [7.632, 1.745, 12.07], [4.15, 4.836, 16.962], [7.667, 0.656, 16.759], [8.538, 2.236, 20.949], [0.802, 0.485, 22.711], [7.424, 7.485, 21.24], [0.111, 3.933, 18.126], [3.61, 7.483, 22.764], [10.009, 9.234, 22.348], [1.18, 5.734, 18.603], [8.537, 9.237, 20.962], [3.282, 5.733, 20.948], [4.44, 0.466, 16.586], [0.765, 2.234, 20.756], [2.42, 4.169, 19.174], [8.733, 2.384, 17.131], [0.756, 5.738, 20.759], [3.289, 2.232, 20.955], [6.051, 3.99, 22.712], [1.254, 0.58, 17.043], [3.611, 0.481, 22.768], [2.811, 8.276, 17.475], [2.255, 7.341, 19.191], [2.923, 1.637, 17.526], [6.136, 9.703, 16.722], [7.425, 0.486, 21.245], [7.476, 7.621, 19.014], [8.536, 5.736, 20.958], [6.05, 7.479, 22.707], [6.094, 0.946, 13.358], [7.422, 3.986, 21.24], [10.326, 4.526, 12.957], [4.757, 2.233, 22.344], [2.469, 7.012, 13.952], [6.011, 2.239, 20.761], [4.08, 9.733, 18.312], [0.801, 7.485, 22.721], [6.011, 9.229, 20.754], [2.172, 3.983, 21.239], [2.174, 0.482, 21.24], [9.149, 3.492, 14.321], [9.624, 9.11, 18.757], [9.011, 1.824, 13.385], [8.515, 9.516, 11.706], [7.331, 3.162, 14.804], [3.198, 5.158, 10.866], [1.857, 6.488, 16.8], [10.239, 6.595, 15.283], [5.446, 7.975, 14.255], [9.248, 5.397, 16.429], [2.886, 0.182, 14.023], [4.222, 3.145, 18.434], [4.562, 0.643, 14.628], [5.887, 2.991, 13.651]]}, "structure_after_r2SCAN": {"cell_angstrom": [10.5, 10.5, 28.0], "elements": "Si O O O O O O Si O Si O O Si O Si Si O O O O O O O Si O Si Si Si O Si O O Si O Si O O O Si Si O O O O O O Si Si O O O O O O Si Si O O O O O Si Si O O O O Si O Si O Si Hf O O Hf O O Hf Hf Hf O O Hf O O Hf O O O O O O Hf Hf O O Hf O O O O O O O O Hf O O Hf O O Hf Hf O O Hf O O O O O O Hf O Hf O O O Hf O O O Hf Hf Hf Hf O O O O O Hf Hf O Y Li O Li Li O Li Li O Li Y O O", "tags": "11101010101011101001100101010110001111101001011000011100110100110100000121111222111222112121221211121112111222122122121122212111121221212121222211111111111111", "positions_angstrom": [[7.599, 5.728, 11.834], [4.027, 9.277, 9.962], [10.597, 6.768, 13.386], [4.388, 4.452, 6.112], [2.02, 8.174, 11.735], [7.135, 4.186, 6.045], [1.039, 2.393, 9.626], [8.097, 5.47, 6.42], [4.353, 3.582, 11.605], [2.338, 1.19, 5.856], [6.401, 1.326, 9.832], [5.652, 2.505, 7.489], [5.121, 8.064, 9.64], [9.01, 5.014, 11.882], [1.586, 6.983, 12.791], [0.326, 8.301, 8.481], [8.945, 0.944, 9.958], [5.387, 7.601, 8.09], [7.51, 8.94, 7.023], [6.432, 9.358, 13.076], [4.505, 7.386, 15.871], [2.685, 3.723, 7.824], [7.8, 0.941, 7.614], [0.938, 1.781, 11.159], [9.202, 10.196, 5.468], [7.768, 1.933, 10.499], [0.176, 9.542, 5.799], [5.129, 4.042, 13.011], [9.549, 5.746, 5.719], [3.865, 2.037, 11.158], [1.802, 5.522, 12.07], [5.148, 8.707, 5.828], [6.307, 1.23, 8.261], [0.181, 9.492, 7.413], [2.832, 8.228, 10.347], [7.666, 7.196, 12.467], [9.761, 8.755, 9.615], [3.963, 6.959, 10.251], [7.411, 4.798, 9.113], [5.132, 10.328, 6.084], [6.412, 4.94, 12.584], [1.743, 5.409, 5.884], [5.978, 4.854, 8.326], [4.123, 4.959, 13.871], [0.517, 6.892, 7.691], [3.581, 2.035, 9.538], [5.26, 6.488, 17.05], [0.481, 6.482, 6.117], [0.49, 7.967, 5.331], [2.345, 2.781, 5.399], [3.814, 0.568, 5.539], [6.434, 8.441, 10.496], [1.778, 8.346, 9.174], [2.409, 1.786, 11.819], [2.765, 4.144, 6.254], [6.256, 7.944, 6.759], [7.879, 3.389, 9.76], [9.454, 10.146, 16.831], [8.501, 5.274, 7.996], [4.854, 1.022, 11.859], [6.557, 0.323, 5.421], [7.849, 10.387, 6.352], [7.251, 8.641, 11.913], [0.479, 0.195, 11.145], [1.267, 0.123, 5.227], [10.559, 2.731, 12.11], [5.297, 0.058, 7.71], [2.272, 2.344, 8.569], [1.971, 1.234, 7.44], [5.749, 4.013, 6.935], [7.004, 6.656, 6.14], [9.581, 10.083, 10.569], [10.246, 2.438, 22.417], [1.301, 9.346, 17.995], [4.985, 7.48, 18.317], [8.427, 5.989, 18.175], [7.689, 0.299, 19.027], [3.848, 4.186, 22.844], [2.406, 7.685, 21.322], [4.997, 5.935, 22.41], [3.026, 5.811, 15.265], [5.78, 2.0, 17.213], [0.199, 1.073, 18.722], [10.245, 5.937, 22.426], [6.246, 5.936, 20.825], [6.288, 0.685, 22.791], [10.29, 3.756, 16.027], [8.17, 4.255, 19.212], [9.097, 7.688, 22.852], [6.802, 6.142, 16.978], [9.1, 0.694, 22.852], [0.619, 1.953, 15.728], [9.098, 4.186, 22.847], [4.995, 9.432, 22.416], [9.686, 2.747, 18.997], [0.996, 9.43, 20.84], [1.267, 4.752, 14.938], [6.212, 9.211, 18.72], [7.202, 5.883, 10.266], [1.04, 4.188, 22.79], [7.663, 1.237, 14.814], [2.757, 9.934, 16.104], [10.124, 7.01, 18.677], [3.524, 9.434, 21.028], [7.643, 1.856, 12.085], [4.354, 5.101, 16.94], [7.895, 0.806, 16.743], [8.776, 2.438, 21.028], [1.04, 0.687, 22.79], [7.662, 7.687, 21.319], [0.309, 4.093, 18.147], [3.848, 7.685, 22.843], [10.247, 9.436, 22.428], [1.338, 5.904, 18.686], [8.775, 9.439, 21.041], [3.52, 5.936, 21.027], [4.569, 0.553, 16.605], [1.003, 2.436, 20.835], [2.634, 4.365, 19.231], [8.843, 2.583, 17.184], [0.994, 5.94, 20.839], [3.527, 2.434, 21.034], [6.289, 4.192, 22.791], [1.303, 0.675, 17.022], [3.849, 0.683, 22.847], [3.001, 8.414, 17.6], [2.442, 7.483, 19.286], [3.03, 1.782, 17.427], [6.407, 9.809, 16.788], [7.663, 0.688, 21.324], [7.703, 7.846, 19.094], [8.774, 5.938, 21.038], [6.288, 7.682, 22.786], [6.167, 0.904, 13.356], [7.66, 4.188, 21.319], [10.553, 4.612, 12.972], [4.995, 2.435, 22.423], [2.55, 7.35, 14.063], [6.249, 2.442, 20.84], [4.31, 9.932, 18.324], [1.039, 7.688, 22.8], [6.249, 9.431, 20.834], [2.41, 4.185, 21.318], [2.412, 0.684, 21.32], [9.263, 3.753, 14.329], [9.826, 9.312, 18.854], [9.097, 1.998, 13.392], [8.588, 9.533, 11.704], [7.357, 3.23, 14.806], [3.374, 5.225, 11.025], [1.997, 6.662, 16.892], [10.361, 6.749, 15.328], [5.922, 8.842, 14.968], [9.394, 5.587, 16.5], [3.212, -1.068, 14.348], [4.304, 3.303, 18.325], [4.841, 0.077, 14.684], [5.659, 2.828, 13.919]]}, "run_times": ["melt and quench of 2 cells with the learned potential PET-MAD, 64 runs (158 atoms): 1,985 to 5,179 s each on 4 vCPUs (AMD EPYC, Intel Xeon).", "r²SCAN relaxation, 127 runs (158 atoms): 90 to 595 s each on 16 vCPUs (AMD EPYC, Intel Xeon).", "HSE06 single point, 4 runs (158 atoms): 403 to 1,016 s each on 16 vCPUs (AMD EPYC, Intel Xeon)."]}